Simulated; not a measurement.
{"film": "amorphous In–Ga–Zn oxide (In:Ga:Zn = 4:1:1)", "defect": "an added O₂ molecule", "series": "O₂ molecules in amorphous In–Ga–Zn oxide (In:Ga:Zn = 4:1:1), from site to site", "method": "Plane-wave PAW DFT in our DFT code, at the one k-point (¼, ¼, ¼) and at the film's own fixed lattice. r²SCAN found the structures, with the middle of a smooth cutoff at 330 eV in the searches and then at 540 eV. HSE06, DD-PBE0 and HISS are single points at those structures, at 510 eV. DD-PBE0 has 1/ε∞ = 0.257 of exact exchange, by the film's calculated ε∞, and HISS is a double range-separated hybrid. An even number of electrons was relaxed without spin, and then tested for a lower magnetic state in r²SCAN, but not in the hybrids. \"HSE06, relaxed\" is no single point, but has each structure converged again in HSE06. At each charge DFT relaxed starting structures about the site. Where a first round of those gave a form of the wanted sort, with an even number of electrons, a learned potential proposed more. The lowest form of that sort was taken, which needn't be the lowest in the cell. Where hops were searched, it then settled, step by step, into any lower minimum that it reaches with its charge kept, either over less than 0.2 eV or, if that minimum is no hop away, by a way no higher than its lowest hop. The film wasn't annealed about it. The two added O stay bonded: as a molecule at 0, a superoxide at −1 and a peroxide at −2. Unlike other even forms, the molecule was relaxed with spin, as a triplet, and has to keep at least 1.4 of its spin of 2 on its own atoms. Two separate added O may lie lower, and so may the charge −4, as two oxide ions. The first starts lay within about 3.5 Å of the chosen O, and were followed wherever they relaxed to. No dispersion correction was added, which would lower a molecule's energy in the film. Its turning and rattling are treated as harmonic vibrations, which is crude in a wide void. A formation energy has the Fermi level at the same method's conduction edge, counts O from ½O₂ at rest, and has Kumagai and Oba's correction for a charge's images. A level (q/q′) is the Fermi level at which those charges' lowest forms tie. Unless they say otherwise, levels are counted from the same method's conduction edge in the perfect cell, with its atoms at rest, so a positive one is in the band. The valence edge is that cell's highest filled level, and a level under it means that the holes would rather be in the band. Two charges' forms may lie at different places, and what is calculated from both then includes the energy of that move. The edges are from a 2×2×2 mesh through Γ. Electrons that spread over more than a quarter of the atoms are the band's, and give no value. Atoms' charges and spins, lengths and harmonic wavenumbers are r²SCAN's, the last with all but the defect's own atoms held. A free energy adds the ideal gases, those atoms' modes and an O₂'s spin states, less the chosen O's three modes for each O of the film that those atoms include or replace, and no other change in the film's vibrations or edges. To see whether the glass itself had relaxed, each of r²SCAN's forms was undone and relaxed, which can miss a gain. A form one hop away wasn't, and may include one. It's the end of a hop that was recorded, and others may end lower. In, Ga and Zn count as bonded to O, F or N within 2.65, 2.35 and 2.5 Å, and to Cl within 0.35 more. Two anions are bonded within 2.1 Å, or 2.3 with Cl. A metal's count of O leaves out an added O₂. Its bond to O is broken or made if it passes that length by 0.15 Å on both sides. Coordinates are in Å from the middle of the defect's anions, or from the O that has most of a lone hole, as are a form's distances to the chosen site and to other forms. The film's change leaves out any atom that is added or taken out, with its bonds.", "film's_making": "The film is modelled by 7 cubic, periodic and stoichiometric cells of 174 atoms, with no surface and no hydrogen of their own. A learned potential cooled each from a melt, at 10 K/ps from 1,900 to 700 K, at no pressure. 1 more of this film's cells was dropped for beginning to crystallise. r²SCAN relaxed the cells to zero pressure, though a cube keeps a shear stress of about 1 GPa, and aged them: it put a vacancy (neutral, and +2) or a proton at each O, or a hydride beside each metal atom, relaxed, undid that and relaxed again, and kept any form that was over 0.04 eV lower with no O–O or metal–metal bond. A wider search can still find lower ones. A sputtered or ALD film isn't made so, and its structure may differ.", "known_errors": "At 30 sites of ten such defects in three compositions, r²SCAN's search was repeated with up to twice the starts and other random shakes. Of their 55 forms, 51 kept their energy within 0.05 eV. The other four differed by 0.3 to 0.5 eV (20 to 35% of r²SCAN's mean gap), two each way, so a search can miss a lower form. In cells four times as large, relaxed again in r²SCAN at the lower cutoff and with no new search, 55 formation energies moved by 0.13 eV, and 39 levels by 0.12 (root mean squares; both about 9% of that gap). Those of charged added O, of two holes and of two trapped electrons moved by up to 0.5. At the same structures, 16 r²SCAN levels differed in VASP by 0.04 eV, and 47 formation energies by 0.08 (root mean squares; 3 and 6% of that gap). From each method's conduction edge, 27 two-electron levels of added O, and of N, F or Cl in an O's place, lay on average 0.60 eV higher in r²SCAN than in the RPA with G₀W₀'s edge, and 0.42 higher in HSE06 (20 and 14% of G₀W₀'s gap). DD-PBE0's and HISS's differed from the RPA's by 2 and 4% of it (root mean squares).", "lab_check": "No energy or level of this defect in an amorphous film was compared with a measurement, so those and their trends with composition are unchecked. We found no sound measured energy of a peroxide of In, Ga or Zn. In crystals, the enthalpies of making Li₂O₂, SrO₂ and BaO₂ from their metals' oxides and O₂ were compared with measured ones, at 298 K and with r²SCAN's harmonic modes. HSE06's were too high by 0.29 eV for each added O (a root mean square; 49% of their size), which misses our bar of 0.2 eV, DD-PBE0's by 49%, HISS's by 41% and r²SCAN's by 27%. HSE06's changes between metals were off by 17% of the measured changes, within our bar of 50%. HSE06's gap of amorphous InGaZnO₄ is 21% under measured ones, and DD-PBE0's and HISS's are 8 to 9% over.", "cell": {"atoms": "In48 Ga12 Zn12 O102", "side_Å": 13.18, "film's_density_g/cm³": 6.37}, "site": "cell 3, site 86, an O that was chosen beside its cell's widest void", "cell's_gap_eV": {"r²SCAN": 1.34, "HSE06": 2.36, "DD-PBE0": 3.12, "HISS": 3.26, "HSE06, relaxed": 2.43}, "calculated_static_permittivity_in_the_correction": 14.0, "charges": [{"charge": "0", "starting_structures": "28, of which 3 shared their charge with a band, or had another spin on the molecule", "it_is": "a triplet O₂ molecule", "bonds": ["O–O at 1.211 Å"], "its_anions": [{"atom": "O", "its_metals_(and_how_many_O_each_has)": "none", "Bader_charge_e": -0.11, "spin": 0.87}, {"atom": "O", "its_metals_(and_how_many_O_each_has)": "none", "Bader_charge_e": -0.02, "spin": 0.95}], "from_the_chosen_site_Å": 2.64, "film's_change": {"furthest_move": "Zn by 0.69 Å", "move_over_0.5_Å": "1 Zn", "bonds_broken": "1 Zn–O", "bonds_made": "1 Zn–O"}, "atoms_within_3.5_Å_xyz": "O 0.25 -0.28 0.47; O -0.25 0.28 -0.47; O -0.23 -2.57 -0.72; O 2.18 1.61 -0.53; O 0.25 1.64 2.22; O -1.77 2.13 0.18; O -2.70 -0.79 0.74; Zn 1.65 -2.47 -0.09; O 0.39 -0.52 -2.91; In -1.51 -2.53 0.89; In 2.36 0.06 -2.13; Ga -0.53 -2.03 -2.44; Ga -3.03 1.01 0.91; O 3.10 -1.20 -0.50; O 2.24 -0.92 2.41; In 0.62 0.00 3.37", "its_own_atoms'_wavenumbers_cm⁻¹": [1539, 245, 236, 146, 118, 94], "formation_energy_eV": {"r²SCAN": 0.82, "HSE06": 1.26, "DD-PBE0": 1.25, "HISS": 1.18, "HSE06, relaxed": 1.25}, "to_add_for_a_free_energy_eV": {"against": "0.2 bar of O₂", "100 °C": 0.64, "250 °C": 0.87}}, {"charge": "−1", "starting_structures": "14", "it_is": "a superoxide ion", "bonds": ["O–O at 1.334 Å"], "its_anions": [{"atom": "O", "its_metals_(and_how_many_O_each_has)": "In at 2.29 Å (5 O), Zn at 2.48 Å (4 O)", "Bader_charge_e": -0.36, "spin": 0.5}, {"atom": "O", "its_metals_(and_how_many_O_each_has)": "In at 2.24 Å (5 O), Zn at 2.27 Å (3 O), In at 2.50 Å (5 O)", "Bader_charge_e": -0.49, "spin": 0.35}], "from_the_chosen_site_Å": 2.74, "film's_change": {"furthest_move": "O by 2.53 Å", "move_over_0.5_Å": "4 O", "bonds_broken": "5 In–O and 1 Zn–O", "bonds_made": "1 In–O and 1 Ga–O"}, "atoms_within_3.5_Å_xyz": "O -0.46 -0.39 0.28; O 0.46 0.39 -0.28; In 0.87 2.07 1.13; Zn -0.41 1.02 -2.28; In -0.88 -2.00 -1.29; Zn -2.31 0.90 1.31; O 0.97 0.70 2.67; In 2.42 -0.33 -1.67; O -1.75 -0.40 -2.38; O 0.81 -1.52 -2.45; O -1.18 2.38 1.67; O 1.42 1.54 -2.46; O -1.96 -0.56 2.56; O 0.29 -3.31 -0.09; Ga -0.27 -0.47 3.35; O -3.44 0.10 -0.05; O 2.68 2.17 0.11; O -2.34 -2.59 0.11", "its_own_atoms'_wavenumbers_cm⁻¹": [1120, 421, 326, 228, 159, 133], "formation_energy_eV": {"r²SCAN": 0.38, "HSE06": 0.51, "DD-PBE0": 0.15, "HISS": -0.28, "HSE06, relaxed": 0.42}, "of_which_the_images'_correction_in_r²SCAN_eV": 0.08, "to_add_for_a_free_energy_eV": {"against": "0.2 bar of O₂", "100 °C": 0.69}}, {"charge": "−2", "starting_structures": "40", "it_is": "a peroxide ion", "bonds": ["O–O at 1.488 Å"], "its_anions": [{"atom": "O", "its_metals_(and_how_many_O_each_has)": "Zn at 2.03 Å (3 O), In at 2.23 Å (5 O), Zn at 2.37 Å (4 O)", "Bader_charge_e": -0.75}, {"atom": "O", "its_metals_(and_how_many_O_each_has)": "In at 2.18 Å (5 O), In at 2.22 Å (5 O)", "Bader_charge_e": -0.68}], "from_the_chosen_site_Å": 2.72, "film's_change": {"furthest_move": "O by 2.56 Å", "move_over_0.5_Å": "4 O", "bonds_broken": "5 In–O and 1 Zn–O", "bonds_made": "1 In–O and 1 Ga–O"}, "atoms_within_3.5_Å_xyz": "O -0.71 0.03 -0.21; O 0.71 -0.03 0.21; In 0.65 1.93 1.17; Zn -0.75 1.02 -1.98; In -1.16 -1.92 -1.19; In 2.07 -0.41 -1.51; Zn -2.44 0.80 1.22; O 0.52 -1.64 -2.38; O 1.09 1.51 -2.31; O 0.72 0.74 2.87; O -1.40 2.32 1.71; O -2.10 -0.43 -2.42; O 0.00 -3.30 0.02; O -2.14 -0.60 2.56; O 2.51 2.34 0.28", "its_own_atoms'_wavenumbers_cm⁻¹": [888, 454, 375, 350, 277, 221], "highest_filled_Kohn–Sham_level,_where_it's_over_the_valence_edge_and_lies_at_the_defect,_from_the_conduction_edge_eV": {"r²SCAN": -0.72, "HSE06": -1.79, "DD-PBE0": -2.55, "HISS": -2.74, "HSE06, relaxed": -1.74}, "formation_energy_eV": {"r²SCAN": -0.23, "HSE06": -0.27, "DD-PBE0": -0.96, "HISS": -1.5, "HSE06, relaxed": -0.36}, "of_which_the_images'_correction_in_r²SCAN_eV": 0.38, "to_add_for_a_free_energy_eV": {"against": "0.2 bar of O₂", "100 °C": 0.76}}], "between_the_charges'_forms_in_r²SCAN_Å": {"0 and −1": 3.9, "0 and −2": 3.8, "−1 and −2": 0.3}, "levels_from_the_conduction_edge_eV": {"(0/−2)": {"r²SCAN": -0.52, "HSE06": -0.77, "DD-PBE0": -1.1, "HISS": -1.34, "HSE06, relaxed": -0.8}, "(0/−1)": {"r²SCAN": -0.44, "HSE06": -0.75, "DD-PBE0": -1.09, "HISS": -1.46, "HSE06, relaxed": -0.82}, "(−1/−2)": {"r²SCAN": -0.61, "HSE06": -0.78, "DD-PBE0": -1.11, "HISS": -1.22, "HSE06, relaxed": -0.78}}, "correlation_energy_U,_the_second_electron's_level_less_the_first's_eV": {"r²SCAN": -0.17, "HSE06": -0.03, "DD-PBE0": -0.02, "HISS": 0.24, "HSE06, relaxed": 0.04}, "stablest_of_these_charges_at_the_conduction_edge,_before_any_hop": {"r²SCAN": "−2", "HSE06": "−2", "DD-PBE0": "−2", "HISS": "−2", "HSE06, relaxed": "−2"}, "those_methods_agree_on_it": true, "note_on_the_runs": "A run of rough relaxations has up to four, with the time of all and the steps of the longest.", "run_times": ["rough r²SCAN relaxations of a search, in our DFT code, 8 runs (174 to 176 atoms): 46 to 1,831 s each on 8 vCPUs (AMD EPYC, Intel Xeon).", "rough r²SCAN relaxations of a search, in our DFT code, 29 runs (174 to 176 atoms): 82 to 2,568 s each on 4 vCPUs (AMD EPYC, Intel Xeon).", "relaxations with a learned potential, and not DFT, 2 runs (176 atoms): 8 s each on one shared H100.", "r²SCAN relaxation and single point, in our DFT code (176 atoms): 933 s on 16 vCPUs (Intel Xeon).", "single points in HSE06, DD-PBE0, HISS, with the search for lower states, in our DFT code, 3 runs (176 atoms): 43 to 255 s each on one H100.", "HSE06 relaxation and single point, in our DFT code, 3 runs (176 atoms): 31 to 87 s each on one H100.", "r²SCAN force constants by finite differences, in our DFT code, 4 runs (174 to 176 atoms): 194 to 1,962 s each on 8 vCPUs (AMD EPYC, Intel Xeon).", "r²SCAN relaxation and single point, in our DFT code, 3 runs (174 to 176 atoms): 209 to 996 s each on 8 vCPUs (AMD EPYC, Intel Xeon).", "the molecule O₂ in each method, in our DFT code (2 atoms): 58 s on one H200.", "single points in HSE06, DD-PBE0, HISS, with the search for lower states, in our DFT code (174 atoms): 44 s on one H200.", "HSE06 relaxation and single point, in our DFT code (174 atoms): 23 s on one H200.", "single points in r²SCAN, HSE06, DD-PBE0, HISS, with the search for lower states, in our DFT code (174 atoms): 149 s on one H200.", "single points in HSE06, with the search for lower states, in our DFT code (174 atoms): 43 s on one H200."]}